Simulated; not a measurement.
{"formula": "NaNi(SO4)F·2H2O", "space_group": "P2_1/m", "property": "phonon spectrum", "method": {"name": "harmonic phonons by finite displacements in r²SCAN+U", "program": "The DFT code for the forces and phonopy 4.13 for the interpolation, with our own scripts for the force constants and sums", "known_error": "In our tests of r²SCAN on magnetic insulators, mostly with a U, the highest optical frequency at Γ, without any longitudinal shift, was typically 1% from the measured one and at worst 35% (17 crystals), and the entropy, which lacks the spins' part, up to 22% too low (4)."}, "notes": ["The force constants are from frozen waves at 8 distinct wavevectors, on a superlattice that is at least 11 Å across.", "The LO–TO splitting is from Born charges and ε∞ found by perturbation theory with PBEsol+U, on the crystal as relaxed in PBEsol+U, with a U of 6.2 eV on Ni, so the longitudinal modes and the highest frequency are less sure than the rest.", "The optical frequencies at Γ are without the shift of the longitudinal modes.", "The sums over the modes are given whether or not the crystal survives to each temperature, and leave out anharmonicity, thermal expansion and the spins' part.", "An instability between the calculated wavevectors could be missed, as could a weak one to a uniform strain.", "The Debye temperature is that of a Debye spectrum with the same mean frequency, and can lie far from the usual one, which rests on the sound waves.", "The dispersion's lines are in the reciprocal axes of the conventional cell, and run from Γ up to the wave that doubles the primitive cell. A point with * is interpolated, which is least sure for the lowest branches, and can make a real mode imaginary. At ζ = 0 the longitudinal modes have their shift for that direction.", "Wavevectors q are in the reciprocal axes of the conventional cell.", "The remaining notes are on the crystal's structure and ground state.", "In our tests on oxides of divalent Mn or Ni, the gap in r²SCAN with a U was mostly too narrow, by up to 1.8 eV.", "r²SCAN+U can choose the wrong magnetic order, or give one to a crystal that really has none."], "structure": {"cell": {"a": 5.662, "b": 7.239, "c": 7.125, "beta": 114.01}, "sites": [["Na", "2e", 0.3818, 0.25, 0.8109], ["Ni", "2a", 0, 0, 0], ["H", "4f", 0.2922, 0.5915, 0.375], ["H", "4f", 0.42, 0.0722, 0.3058], ["S", "2e", 0.8546, 0.25, 0.304], ["O", "2e", 0.1214, 0.25, 0.4551], ["O", "2e", 0.6715, 0.25, 0.4089], ["O", "4f", 0.2062, 0.5827, 0.8296], ["O", "4f", 0.3288, 0.5454, 0.2609], ["F", "2e", 0.1352, 0.25, 0.9867]], "relaxed_in": "r²SCAN+U (U = 2.4 eV on Ni)", "starting_structure": "a calculated one from the Materials Project"}, "values": {"has_imaginary_modes": false, "highest_frequency_cm-1": 3637, "optical_frequencies_at_gamma_cm-1": [62, 78, 100, 100, 118, 122, 125, 128, 136, 136, 143, 147, 161, 166, 175, 192, 199, 203, 204, 210, 214, 222, 239, 253, 255, 258, 259, 273, 282, 292, 310, 314, 353, 372, 381, 396, 406, 443, 452, 462, 464, 471, 476, 485, 500, 587, 592, 604, 606, 619, 642, 662, 664, 713, 717, 755, 765, 787, 803, 844, 894, 969, 970, 1035, 1056, 1063, 1108, 1203, 1209, 1601, 1645, 1676, 1712, 3447, 3457, 3469, 3486, 3517, 3519, 3542, 3596], "highest_longitudinal_frequency_at_gamma_cm-1": 3637, "frequencies_at_zone_boundary_cm-1": {"q = (0, 1/2, 0)": [52, 52, 75, 75, 86, 86, 110, 110, 121, 121, 133, 133, 144, 144, 155, 155, 176, 176, 182, 182, 206, 206, 230, 230, 238, 238, 247, 247, 257, 257, 271, 271, 302, 302, 335, 335, 371, 371, 402, 402, 449, 449, 464, 464, 482, 482, 532, 532, 594, 594, 602, 602, 625, 625, 652, 652, 744, 744, 753, 753, 791, 791, 871, 871, 969, 969, 1044, 1044, 1117, 1117, 1206, 1206, 1624, 1624, 1695, 1695, 3462, 3462, 3472, 3472, 3522, 3522, 3579, 3579], "q = (0, 0, 1/2)": [56, 61, 64, 76, 78, 98, 101, 109, 112, 118, 131, 131, 140, 143, 170, 175, 178, 178, 190, 193, 195, 215, 216, 222, 236, 240, 245, 256, 258, 270, 281, 282, 295, 308, 318, 337, 354, 371, 408, 423, 448, 458, 459, 461, 471, 471, 488, 498, 586, 594, 604, 610, 616, 643, 663, 669, 711, 720, 763, 766, 808, 828, 837, 874, 967, 971, 1062, 1066, 1068, 1098, 1205, 1228, 1601, 1655, 1676, 1711, 3451, 3453, 3484, 3487, 3515, 3519, 3544, 3610], "q = (1/2, 0, 0)": [57, 60, 67, 97, 101, 104, 108, 112, 112, 115, 122, 126, 137, 145, 166, 167, 170, 177, 178, 185, 192, 213, 224, 234, 234, 237, 241, 255, 264, 268, 272, 285, 290, 291, 322, 339, 371, 373, 406, 420, 443, 451, 452, 453, 466, 471, 505, 523, 592, 597, 600, 616, 619, 627, 662, 670, 722, 723, 761, 798, 806, 822, 837, 889, 971, 973, 1052, 1058, 1077, 1085, 1210, 1237, 1601, 1646, 1675, 1712, 3451, 3453, 3483, 3487, 3515, 3520, 3543, 3601], "q = (1/2, 0, 1/2)": [59, 66, 74, 76, 90, 100, 100, 113, 117, 124, 125, 133, 134, 144, 152, 155, 156, 174, 188, 191, 200, 209, 214, 228, 229, 236, 244, 246, 254, 270, 274, 280, 299, 303, 326, 360, 373, 376, 396, 407, 440, 451, 454, 454, 469, 471, 508, 519, 593, 594, 603, 612, 622, 624, 662, 676, 718, 727, 752, 788, 794, 814, 845, 891, 970, 974, 1046, 1079, 1082, 1101, 1211, 1220, 1601, 1644, 1676, 1714, 3447, 3456, 3468, 3490, 3516, 3519, 3556, 3604], "q = (1/2, 1/2, 1/2)": [71, 71, 86, 86, 102, 102, 110, 110, 118, 118, 130, 130, 139, 139, 147, 147, 173, 173, 187, 187, 202, 202, 216, 216, 236, 236, 251, 251, 257, 257, 282, 282, 292, 292, 339, 339, 374, 374, 401, 401, 449, 449, 466, 466, 483, 483, 502, 502, 586, 586, 602, 602, 645, 645, 646, 646, 743, 743, 759, 759, 795, 795, 876, 876, 971, 971, 1060, 1060, 1091, 1091, 1214, 1214, 1622, 1622, 1697, 1697, 3457, 3457, 3474, 3474, 3520, 3520, 3577, 3577], "q = (0, 1/2, 1/2)": [76, 76, 78, 78, 84, 84, 101, 101, 118, 118, 128, 128, 142, 142, 169, 169, 180, 180, 197, 197, 213, 213, 223, 223, 244, 244, 250, 250, 252, 252, 274, 274, 295, 295, 329, 329, 357, 357, 413, 413, 448, 448, 463, 463, 475, 475, 527, 527, 591, 591, 603, 603, 625, 625, 651, 651, 745, 745, 753, 753, 806, 806, 856, 856, 969, 969, 1049, 1049, 1097, 1097, 1214, 1214, 1626, 1626, 1695, 1695, 3461, 3461, 3473, 3473, 3518, 3518, 3580, 3580], "q = (1/2, 1/2, 0)": [81, 81, 85, 85, 95, 95, 107, 107, 122, 122, 131, 131, 134, 134, 148, 148, 174, 174, 200, 200, 207, 207, 231, 231, 237, 237, 249, 249, 260, 260, 271, 271, 290, 290, 334, 334, 361, 361, 410, 410, 449, 449, 466, 466, 484, 484, 504, 504, 587, 587, 602, 602, 640, 640, 650, 650, 744, 744, 764, 764, 809, 809, 863, 863, 971, 971, 1048, 1048, 1090, 1090, 1221, 1221, 1622, 1622, 1695, 1695, 3459, 3459, 3476, 3476, 3518, 3518, 3573, 3573]}, "dispersion_cm-1": {"(ζ, 0, 0)": {"ζ = 0": [0, 0, 0, 62, 78, 99, 100, 118, 122, 128, 131, 136, 143, 146, 147, 161, 171, 175, 192, 200, 204, 210, 214, 219, 222, 240, 253, 255, 258, 259, 273, 282, 297, 313, 314, 353, 376, 381, 397, 415, 443, 452, 462, 465, 471, 476, 485, 500, 592, 600, 606, 619, 621, 642, 662, 665, 713, 717, 755, 765, 803, 844, 849, 906, 970, 972, 1048, 1056, 1063, 1108, 1203, 1238, 1601, 1645, 1676, 1712, 3447, 3457, 3484, 3486, 3517, 3519, 3542, 3608], "ζ = 1/4*": [39, 48, 60, 74, 87, 100, 102, 113, 117, 123, 127, 131, 143, 144, 155, 163, 173, 174, 181, 197, 200, 211, 221, 222, 229, 231, 247, 261, 263, 269, 273, 282, 288, 303, 320, 346, 374, 376, 401, 417, 443, 451, 456, 459, 469, 471, 497, 511, 593, 598, 610, 610, 620, 635, 661, 668, 717, 720, 758, 775, 811, 834, 841, 898, 970, 973, 1050, 1057, 1067, 1099, 1207, 1237, 1601, 1646, 1675, 1712, 3448, 3456, 3483, 3487, 3516, 3520, 3543, 3605], "ζ = 1/2": [57, 60, 67, 97, 101, 104, 108, 112, 112, 115, 122, 126, 137, 145, 166, 167, 170, 177, 178, 185, 192, 213, 224, 234, 234, 237, 241, 255, 264, 268, 272, 285, 290, 291, 322, 339, 371, 373, 406, 420, 443, 451, 452, 453, 466, 471, 505, 523, 592, 597, 600, 616, 619, 627, 662, 670, 722, 723, 761, 798, 806, 822, 837, 889, 971, 973, 1052, 1058, 1077, 1085, 1210, 1237, 1601, 1646, 1675, 1712, 3451, 3453, 3483, 3487, 3515, 3520, 3543, 3601]}, "(0, ζ, 0)": {"ζ = 0": [0, 0, 0, 62, 80, 100, 112, 118, 122, 125, 128, 136, 136, 143, 148, 166, 167, 184, 192, 199, 203, 204, 211, 214, 222, 239, 255, 258, 259, 262, 273, 292, 293, 310, 314, 353, 372, 381, 398, 406, 443, 452, 462, 464, 476, 477, 500, 546, 587, 592, 604, 606, 620, 642, 662, 664, 717, 736, 755, 765, 787, 803, 844, 894, 969, 970, 1035, 1056, 1108, 1118, 1203, 1209, 1604, 1645, 1676, 1712, 3457, 3459, 3469, 3486, 3517, 3542, 3550, 3596], "ζ = 1/4*": [26, 39, 62, 68, 79, 92, 112, 117, 119, 122, 130, 133, 138, 143, 155, 162, 165, 178, 192, 193, 198, 213, 215, 221, 232, 239, 248, 254, 260, 262, 266, 285, 297, 308, 320, 349, 369, 378, 400, 405, 447, 450, 462, 464, 479, 479, 511, 544, 588, 595, 603, 606, 616, 641, 653, 658, 728, 741, 755, 760, 787, 799, 853, 888, 969, 970, 1038, 1052, 1111, 1119, 1204, 1208, 1610, 1638, 1682, 1707, 3460, 3460, 3469, 3482, 3518, 3531, 3563, 3591], "ζ = 1/2": [52, 52, 75, 75, 86, 86, 110, 110, 121, 121, 133, 133, 144, 144, 155, 155, 176, 176, 182, 182, 206, 206, 230, 230, 238, 238, 247, 247, 257, 257, 271, 271, 302, 302, 335, 335, 371, 371, 402, 402, 449, 449, 464, 464, 482, 482, 532, 532, 594, 594, 602, 602, 625, 625, 652, 652, 744, 744, 753, 753, 791, 791, 871, 871, 969, 969, 1044, 1044, 1117, 1117, 1206, 1206, 1624, 1624, 1695, 1695, 3462, 3462, 3472, 3472, 3522, 3522, 3579, 3579]}, "(0, 0, ζ)": {"ζ = 0": [0, 0, 0, 62, 78, 99, 100, 118, 122, 128, 128, 136, 136, 143, 147, 161, 175, 175, 192, 199, 204, 210, 214, 216, 222, 242, 253, 255, 258, 273, 273, 282, 308, 314, 320, 353, 373, 381, 397, 410, 443, 452, 462, 466, 471, 476, 485, 500, 587, 592, 606, 608, 619, 642, 662, 669, 713, 717, 755, 765, 803, 813, 844, 896, 969, 970, 1056, 1063, 1067, 1108, 1203, 1229, 1601, 1652, 1676, 1712, 3447, 3457, 3486, 3487, 3517, 3519, 3542, 3613], "ζ = 1/4*": [35, 36, 61, 65, 82, 95, 101, 114, 117, 121, 129, 129, 140, 143, 161, 165, 176, 179, 191, 196, 200, 212, 217, 218, 228, 241, 249, 257, 258, 274, 276, 277, 303, 312, 319, 345, 366, 372, 403, 419, 445, 454, 461, 464, 471, 474, 486, 499, 586, 593, 605, 609, 618, 642, 663, 669, 712, 719, 759, 766, 808, 816, 841, 887, 968, 970, 1058, 1065, 1067, 1103, 1204, 1229, 1601, 1653, 1676, 1711, 3449, 3456, 3485, 3487, 3516, 3519, 3543, 3611], "ζ = 1/2": [56, 61, 64, 76, 78, 98, 101, 109, 112, 118, 131, 131, 140, 143, 170, 175, 178, 178, 190, 193, 195, 215, 216, 222, 236, 240, 245, 256, 258, 270, 281, 282, 295, 308, 318, 337, 354, 371, 408, 423, 448, 458, 459, 461, 471, 471, 488, 498, 586, 594, 604, 610, 616, 643, 663, 669, 711, 720, 763, 766, 808, 828, 837, 874, 967, 971, 1062, 1066, 1068, 1098, 1205, 1228, 1601, 1655, 1676, 1711, 3451, 3453, 3484, 3487, 3515, 3519, 3544, 3610]}}, "density_of_states": {"bin_width_cm-1": 200, "percent_of_modes": [24, 21, 14, 13, 6, 5, 2, 0, 5, 0, 0, 0, 0, 0, 0, 0, 0, 9, 0]}, "mean_frequency_cm-1": 794, "mean_frequency_by_element_cm-1": {"Na": 166, "Ni": 225, "H": 1713, "S": 677, "O": 482, "F": 299}, "debye_temperature_of_the_mean_frequency_K": 1523, "widest_gap_cm-1": 1733, "branch_groups": [{"branches": 38, "range_cm-1": [0, 382], "kinetic_energy_percent": {"O": 51, "Na": 16, "Ni": 13, "F": 11}}, {"branches": 2, "range_cm-1": [396, 423], "kinetic_energy_percent": {"O": 67, "Ni": 26}}, {"branches": 8, "range_cm-1": [440, 546], "kinetic_energy_percent": {"O": 52, "H": 21, "F": 21}}, {"branches": 8, "range_cm-1": [584, 676], "kinetic_energy_percent": {"O": 57, "H": 28, "S": 15}}, {"branches": 8, "range_cm-1": [711, 906], "kinetic_energy_percent": {"H": 89}}, {"branches": 2, "range_cm-1": [967, 974], "kinetic_energy_percent": {"O": 96}}, {"branches": 4, "range_cm-1": [1035, 1119], "kinetic_energy_percent": {"O": 54, "S": 42}}, {"branches": 2, "range_cm-1": [1203, 1242], "kinetic_energy_percent": {"O": 56, "S": 43}}, {"branches": 2, "range_cm-1": [1601, 1655], "kinetic_energy_percent": {"H": 94}}, {"branches": 2, "range_cm-1": [1675, 1714], "kinetic_energy_percent": {"H": 94}}, {"branches": 4, "range_cm-1": [3447, 3496], "kinetic_energy_percent": {"H": 95}}, {"branches": 4, "range_cm-1": [3515, 3637], "kinetic_energy_percent": {"H": 93}}], "zero_point_energy_meV_per_atom": 147.6, "vibrational_free_energy_meV_per_atom": {"50 K": 147, "100 K": 146, "200 K": 138, "298 K": 125, "600 K": 55, "1000 K": -83}, "vibrational_entropy_J_per_K_mol_atoms": {"50 K": 1.2, "100 K": 4.3, "200 K": 10.5, "298 K": 15.8, "600 K": 27.8, "1000 K": 38.2}, "isochoric_heat_capacity_J_per_K_mol_atoms": {"50 K": 2.6, "100 K": 6.5, "200 K": 11.6, "298 K": 14.7, "600 K": 19.3, "1000 K": 21.5}, "isochoric_specific_heat_at_298_K_J_per_g_K": 0.886, "mean_on_site_force_constant_N_per_m": {"Na": 46, "Ni": 234, "H": 270, "S": 1223, "O": 435, "F": 122}, "rms_displacement_along_one_axis_at_298_K_Å": {"Na": 0.149, "Ni": 0.089, "H": 0.173, "S": 0.09, "O": 0.122, "F": 0.112}, "rms_displacement_along_one_axis_at_0_K_Å": {"Na": 0.074, "Ni": 0.043, "H": 0.139, "S": 0.044, "O": 0.066, "F": 0.063}, "rms_displacement_by_axis_at_298_K_Å": {"Na": {"a": 0.118, "b": 0.179, "c": 0.124}, "Ni": {"a": 0.091, "b": 0.081, "c": 0.09}, "H": {"a": 0.187, "b": 0.172, "c": 0.163}, "S": {"a": 0.089, "b": 0.093, "c": 0.081}, "O": {"a": 0.115, "b": 0.127, "c": 0.115}, "F": {"a": 0.109, "b": 0.084, "c": 0.122}}}, "ground_state": {"method": "r²SCAN+U", "program": "dft", "energy_above_hull_meV_per_atom": 0, "magnetic_order": "antiferromagnetic"}, "notes_on_the_results": {"notes": ["The zone's boundary is listed only where a wave doubles the cell. The softest mode there has 48% of its kinetic energy on O and 25% on Ni. O moves furthest.", "The forces are those of its calculated antiferromagnetic order at 0 K."]}, "run_times": {"this_property": ["r²SCAN+U single point, 212 runs (spin-polarised): from 15 s (28 atoms, 48 k-points) to 92 s (56 atoms, 24 k-points) on 16 vCPUs, summing to 2.3 h.", "PBEsol+U single point, 2 runs (28 atoms, spin-polarised): 8 s (40 k-points) and 24 s (160 k-points) on 16 vCPUs (AMD EPYC).", "PBEsol+U relaxation (28 atoms, 40 k-points, spin-polarised, 8 steps): 23 s on 16 vCPUs (AMD EPYC).", "PBEsol+U single point with band energies, 2 runs (28 atoms, 160 k-points, spin-polarised): 30 s (bands at 44 k-points) and 34 s (bands at 103 k-points) on 16 vCPUs (AMD EPYC).", "PBEsol+U DFPT permittivity and Born charges with their ground state (28 atoms, 40 k-points, further k-points of its own for the field's response, spin-polarised): 49 s on 16 vCPUs (AMD EPYC).", "phonopy, phonon spectrum and thermal properties from given force constants (28 atoms): 11 s on 4 vCPUs (AMD EPYC).", "phonopy, phonon density of states from given force constants (28 atoms): 5 s on 4 vCPUs (AMD EPYC).", "phonopy, phonon dispersion from given force constants (28 atoms): 2 s on 4 vCPUs (AMD EPYC).", "Together these used 38 vCPU-hours."]}}